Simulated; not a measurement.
{"formula": "C8H7ClN2", "space_group": "C2/c", "property": "orbital make-up of the electronic states", "method": {"name": "r²SCAN+rVV10, with Löwdin's projections of the states", "program": "our DFT code", "known_error": "In our tests on 61 crystals, our DFT code and VASP agreed within 0.05 eV on a centre and 1 point on a share nine times in ten, but another choice of orbitals often changes a share by 10 to 60% of itself, and typically moves a centre by 0.1 eV, or by 0.3 for an early metal's d and 0.7 for a metal's p."}, "notes": ["Our DFT code projects the states on free atoms' orbitals, made orthogonal by Löwdin's method, and our own script averages over energy, so counts and shares are approximate.", "A shell's centre is the mean energy of the middle 80% of its filled states, over all its element's atoms, and its marks are the means around their 10% and 90% points. Its count includes its share of the bonds, so a formally empty shell has one too.", "What a shell has below the lowest energy that is counted, as in the 2s bands of N, O and F, is left out, so its count can be short.", "Energies are from the valence-band top, and states are counted down to −12 eV. A shell may have gaps between its marks, so its centre is a mean and needn't be a level. Weight in a distant band can pull a mark far out, and the centre too.", "The shares of the highest filled and the lowest empty state are means over any states that are degenerate with them. Those within 0.3 eV can differ, since a flatter band nearby can outweigh that state.", "The rest of the states lies in shells that aren't named, such as most elements' outer s, or in no orbital, as between the atoms.", "The remaining notes are on the crystal's structure and ground state.", "In a crystal of molecules, the gap in r²SCAN+rVV10 was typically 35 to 45% narrower than by G₀W₀ in our tests."], "values": {"filled_shells": {"C 2p": {"electrons_per_atom": 2.7, "centre_eV": -5.19, "lower_mark_eV": -9.5, "upper_mark_eV": -1.5}, "H 1s": {"electrons_per_atom": 0.7, "centre_eV": -5.93, "lower_mark_eV": -9.7, "upper_mark_eV": -3.6}, "N 2p": {"electrons_per_atom": 3.3, "centre_eV": -4.37, "lower_mark_eV": -9.0, "upper_mark_eV": -0.8}, "Cl 3p": {"electrons_per_atom": 5.1, "centre_eV": -3.51, "lower_mark_eV": -7.0, "upper_mark_eV": -1.9}}, "shares_within_0.3_eV_of_the_valence_band_top_percent": {"C 2p": 48, "N 2p": 38, "Cl 3p": 10, "H 1s": 3, "the rest": 1}, "shares_within_0.3_eV_of_the_conduction_band_bottom_percent": {"C 2p": 88, "N 2p": 3, "Cl 3p": 1, "H 1s": 1, "the rest": 8}, "shares_of_the_highest_filled_state_percent": {"C 2p": 50, "N 2p": 38, "Cl 3p": 8, "H 1s": 3, "the rest": 1}, "shares_of_the_lowest_empty_state_percent": {"C 2p": 88, "N 2p": 2, "the rest": 10}}, "structure": {"cell": {"a": 16.863, "b": 5.919, "c": 15.58, "beta": 101.09}, "sites": [["C", "8f", 0.048, 0.1648, 0.3925], ["C", "8f", 0.1072, 0.4926, 0.9573], ["C", "8f", 0.1635, 0.309, 0.6618], ["C", "8f", 0.1737, 0.107, 0.62], ["C", "8f", 0.1907, 0.2781, 0.3884], ["C", "8f", 0.2024, 0.074, 0.3476], ["C", "8f", 0.2243, 0.4695, 0.6773], ["C", "8f", 0.2467, 0.0637, 0.5949], ["H", "8f", -0.0028, 0.2367, 0.4169], ["H", "8f", 0.0314, 0.1424, 0.3218], ["H", "8f", 0.0644, 0.0025, 0.4241], ["H", "8f", 0.1259, 0.0173, 0.1067], ["H", "8f", 0.1551, 0.0521, 0.8351], ["H", "8f", 0.2149, 0.372, 0.2085], ["H", "8f", 0.2455, 0.4058, 0.9378], ["N", "8f", 0.1003, 0.3298, 0.997], ["N", "8f", 0.116, 0.323, 0.4128], ["Cl", "8f", 0.0728, 0.3595, 0.6961]], "relaxed_in": "r²SCAN+rVV10", "starting_structure": "a measured one from the Crystallography Open Database"}, "ground_state": {"method": "r²SCAN+rVV10", "program": "our DFT code", "energy_above_hull_meV_per_atom": 330, "magnetic_order": "none"}, "notes_on_the_results": {"notes": ["The remaining notes are on the crystal's structure and ground state.", "Its volume ends 8% smaller than in the measured structure from which it began. The calculation leaves out thermal and zero-point expansion."]}, "run_times": {"this_property": ["Our DFT code, r²SCAN+rVV10 single point with density of states (72 atoms, 75 k-points, 400-point k-mesh for the density of states): 4.9 min on 16 vCPUs (Intel Xeon)."]}}